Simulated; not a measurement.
{"formula": "NaAuF4", "space_group": "I4/mcm", "property": "large polarons", "method": {"name": "r²SCAN, by Fröhlich's model and Feynman's solution of it, from the band masses, the Born charges and the vibrations at Γ", "program": "dft", "known_error": "In our tests on six simple semiconductors and halides, the electrons' coupling lay within 20% of the value that follows from measurements in five (listed by Devreese, arXiv:cond-mat/0004497) and was half of it in CuCl (whose measured phonon we took from memory), and holes, edges of d or f bands and compounds of Pb, Bi or Po weren't tested."}, "notes": ["Spin–orbit coupling is left out. Where an edge is made of the levels of Au, other than s levels, it can change that carrier's mass severalfold, and the other values change with the mass.", "Masses are in electron masses, at the polar phonons' energy from each band edge, and α is the Fröhlich coupling. The model leaves out short-range forces, which can trap a carrier whatever its α.", "Here k is in the reciprocal vectors of the cell that is given.", "The remaining notes are on the crystal's structure and ground state.", "In our tests on compounds of Rh, Ir, Pd, Pt or Au with oxygen or a halogen, the gap in r²SCAN was typically 30 to 50% narrower than HSE06's, which may itself be too wide."], "caution": "The crystal's structure or ground state is in some doubt; see the notes after the results.", "structure": {"cell": {"a": 5.614, "c": 10.438}, "sites": [["Na", "4a", 0, 0, 0.25], ["Au", "4d", 0, 0.5, 0], ["F", "16l", 0.1736, 0.6736, 0.1305]], "relaxed_in": "r²SCAN", "starting_structure": "a measured one from the Crystallography Open Database"}, "values": {"electron_frohlich_coupling": 7.03, "electron_polaron_binding_meV": null, "electron_polaron_mass_m_e": null, "hole_frohlich_coupling": null, "hole_polaron_binding_meV": null, "hole_polaron_mass_m_e": null, "mean_longitudinal_polar_phonon_meV": 37}, "ground_state": {"method": "r²SCAN", "program": "dft", "energy_above_hull_meV_per_atom": 0, "magnetic_order": "none"}, "notes_on_the_results": {"notes": ["ε∞ is 2.48 and ε₀ is 4.89, and 1/ε∞ − 1/ε₀, as a mean over directions, is 0.199. The longitudinal polar modes that screen most lie between 20 and 76 meV. One mean stands for them only roughly.", "Electrons, at the zone-boundary point k = (0.5, 0.5, 0): the conductivity mass is 2.5, and α uses ⟨√m⟩² = 3.1. Summed over the polar modes, α is 7.03, and with a mean phonon of 36 meV the length √(ħ/2mω) is 5.8 Å. The polaron is bound by 298 meV, and its mass is 190. With the band's anisotropy, the coupling is taken to add to the polaron's mass as α = 9.33 would in a round band. By direction and band, the masses run from about 1.2 to 14 or more, so one mass stands for them only roughly. The polaron's binding and mass count as no value, since so strongly coupled a carrier may well trap itself and hop, which a large polaron's model doesn't describe. At 0.79 Å⁻¹ from this edge the band is still within 0.03 eV of it, where even the heaviest fitted mass would put it 0.17 eV away. So the band is flatter along that way than the model takes it to be, or has another valley there, and these carriers' values are rough.", "Holes, at the zone-boundary point k = (0.5, 0.5, 0): the conductivity mass is 2.2, and α uses ⟨√m⟩² = 2.3. Summed over the polar modes, α is 5.96, and with a mean phonon of 37 meV the length √(ħ/2mω) is 6.8 Å. The polaron is bound by 244 meV, and its mass is 15. The polaron's binding and mass are unsure, since so strongly coupled a carrier may well trap itself and hop, which a large polaron's model doesn't describe. None of these numbers for the holes counts as a value, since in r²SCAN another valley at the zone-boundary point k = (0, 0, 1), or a flat stretch of the band, lies within 0.05 eV of their edge, and the model leaves that out.", "The remaining notes are on the crystal's structure and ground state.", "Learned potentials relaxed some other structures of this formula and put them higher, and DFT didn't calculate them, so one may still be lower."]}, "run_times": {"this_property": ["r²SCAN DFPT Γ-point phonons, permittivity and Born charges with their ground state (12 atoms, 5×5×5 k-mesh, further k-points of its own for the field's response): 36 s on 16 vCPUs (Intel Xeon).", "r²SCAN single point with band energies, 4 runs (12 atoms, 75 k-points): from 9 s (bands at 6 k-points) to 17 s (bands at 42 k-points) on 4 vCPUs (Intel Xeon), summing to 48 s.", "Together these used 13 vCPU-minutes."]}}